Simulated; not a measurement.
{"formula": "TaC", "space_group": "Fm-3m", "property": "the elastic constants, and the bulk, shear and Young's moduli", "method": {"name": "small strains, starting from the crystal as relaxed in r²SCAN+D3", "program": "our DFT code", "run_in": "r²SCAN+D3", "as_run": ["Our DFT code strained the relaxed crystal, in r²SCAN+D3."], "in_general": "The cell is strained slightly along each independent direction, its atoms are relaxed, and the elastic constants are read from the stresses, in the ground state's own method and magnetic order. The moduli are Hill's means for a dense polycrystal at 0 K. They say how a perfect crystal gives at first, and nothing of when it yields or breaks. Our DFT code, VASP or ABINIT gives the forces and stresses, and our own scripts fit the constants to them. Outside our DFT code they also relax the atoms, and they correct VASP's stress for its cutoff."}, "notes": ["Our DFT code strained the relaxed crystal, in r²SCAN+D3."], "values": {"bulk_modulus_in_GPa": 348, "shear_modulus_in_GPa": 238, "Young's_modulus_in_GPa": 581}, "structure": {"cell": {"a": 4.448}, "sites": [["Ta", "4a", 0, 0, 0], ["C", "4b", 0.5, 0.5, 0.5]], "relaxed_in": "r²SCAN+D3", "starting_structure": "a measured one from the Crystallography Open Database"}, "notes_on_the_results": {"notes": ["Elastic constants in GPa (atoms relaxed under strains of about 2%): C₁₁ = 777, C₁₂ = 133, C₄₄ = 194.", "A polycrystal, by Hill's mean: bulk modulus 348 GPa, shear modulus 238 GPa, Young's modulus 581 GPa, Poisson's ratio 0.22."]}, "run_times": {"this_calculation": ["Our DFT code, r²SCAN+D3 relaxation in a fixed cell for the elastic constants, 2 runs (2 atoms, 26×26×26 k-mesh, 1 step): 5 to 6 s each on 16 vCPUs (AMD EPYC)."]}}